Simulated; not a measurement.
{"formula": "Dy2CoGa8", "space_group": "P4/mmm", "property": "relaxed structure and formation energy", "method": {"name": "r²SCAN", "program": "our DFT code", "known_error": "On compounds of trivalent lanthanides with 4f in the core in our tests, it missed measured volumes by 1.5% and five formation enthalpies by 0.1 eV per atom on average. Its competing phases and elements may have used one too. Put on one zero, their energies agreed within 0.13 meV per atom in nine of ten, but about one magnetic run in fifty ended in another state."}, "notes": ["A learned potential took the relaxation's first steps, and DFT finished it. No distortion of lower symmetry was looked for, except any that an order of spins or orbitals brings, so the crystal may be unstable against one.", "The hull is built from a list of measured and predicted phases of these elements, in the same method. Most of those were relaxed by a learned potential and then loosely by DFT, which in a few left the potential's cell as it was.", "The states at the Fermi level are averaged over about 0.1 eV.", "A label such as Ga1 counts that element's sites, in the structure's order.", "Our list of phases has no other structure of this formula, so none was compared.", "Dy is calculated as trivalent, with its 4f electrons held in the core, so their moment and levels are left out. Its PAW file is pslibrary's, regenerated with an added f projector that was set by agreement with VASP.", "Holding 4f in the core leaves false steps in formation energy from one lanthanide to the next. The energy above the hull mostly cancels these steps. r²SCAN puts the magnetic metals Cr, Fe and Co too low in energy beside many of their compounds, so one that has been made can seem unstable, most of all where that element is among its competing phases. In our tests, the formation energies of CoSb, Co₂P, Zr₂Co, HfCo₂, FeGe, FeSi and Cr₃Si lay about 0.1 to 0.2 eV per atom above measured ones, but those of Pt's alloys with Cr or Fe (CrPt₃, FePt, FePt₃ and Fe₃Pt) lay about as far below. A frozen 4f shell overstates the lanthanides' contraction. In our r²SCAN tests against measured cells, insulators' volumes were typically 2% too large with Pr or Nd and 1 to 2% too small with Dy to Tm, against 0.5% too large with Y, La or Lu."], "values": {"formation_energy_eV_per_atom": -0.497, "energy_above_hull_meV_per_atom": 14, "band_gap_eV": 0.0, "states_at_fermi_level_per_eV_per_atom": 0.32, "unenhanced_sommerfeld_coefficient_mJ_per_K2_per_mol_of_atoms": 0.76, "density_g_per_cm3": 8.09, "volume_Å3_per_atom": 17.58, "magnetic_order_without_4f_moments": "none", "dimensions_of_bonding": 3, "is_polar": false, "nearest_neighbours_Å": {"Co–Ga": 2.45, "Ga–Ga": 2.54, "Dy–Ga": 2.96}, "neighbours": {"Dy": "12 Ga (4 at 2.96, 4 at 2.97 and 4 at 2.99 Å)", "Co": "8 Ga at 2.45 Å [cube]", "Ga1": "8 Ga (4 at 2.97 and 4 at 3.02 Å) and 4 Dy at 2.99 Å [cuboctahedron]", "Ga2": "8 Ga (4 at 2.94 and 4 at 3.02 Å) and 4 Dy at 2.97 Å [cuboctahedron]", "Ga3": "2 Co at 2.45 Å, 7 Ga (1 at 2.54, 2 at 2.94 and 4 at 2.97 Å) and 2 Dy at 2.96 Å"}, "shortest_distances_of_other_pairs_Å": {"Dy–Co": 3.36}, "lowest_mixture_of_other_formulas": [{"formula": "Dy4Co3Ga16", "space_group": "P4/mmm", "share_of_atoms": 0.697, "formation_energy_eV_per_atom": -0.525, "structure_is_from": "the Materials Project"}, {"formula": "DyGa3", "space_group": "P6_3/mmc", "share_of_atoms": 0.162, "formation_energy_eV_per_atom": -0.59, "structure_is_from": "the Materials Project"}, {"formula": "DyGa6", "space_group": "P4/nbm", "share_of_atoms": 0.141, "formation_energy_eV_per_atom": -0.347, "structure_is_from": "the Materials Project"}], "energy_above_that_mixture_meV_per_atom": 14}, "structure": {"cell": {"a": 4.195, "c": 10.99}, "sites": [["Dy", "2g", 0, 0, 0.3057], ["Co", "1a", 0, 0, 0], ["Ga", "2e", 0, 0.5, 0.5], ["Ga", "2h", 0.5, 0.5, 0.3025], ["Ga", "4i", 0, 0.5, 0.1156]], "relaxed_in": "r²SCAN", "before_relaxation": {"source": "a calculated one from the Materials Project", "space_group": "P4/mmm", "cell": {"a": 4.19, "c": 11.029}, "sites": [["Dy", "2g", 0, 0, 0.3054], ["Co", "1a", 0, 0, 0], ["Ga", "2e", 0, 0.5, 0.5], ["Ga", "2h", 0.5, 0.5, 0.3045], ["Ga", "4i", 0, 0.5, 0.1151]]}}, "measured": ["The measured magnetic order of its Dy atoms is antiferromagnetic, by magnetic susceptibility, on a single crystal, at low temperature (Joshi et al., arXiv:0801.4518, 2008). The calculation holds the 4f electrons of Dy in the core, and so leaves out their moments.", "The measured Néel temperature of its Dy atoms is 18 K, by magnetic susceptibility, on a single crystal (Joshi et al., arXiv:0801.4518, 2008). The calculation holds the 4f electrons of Dy in the core, and so leaves out their moments.", "The measured direction of the moments of its Dy atoms is along c, by magnetisation, on a single crystal (quoted by Joshi et al., arXiv:0903.1607, 2009). The calculation holds the 4f electrons of Dy in the core, and so leaves out their moments.", "The measured Weiss temperature is −32 K, a mean over directions, from the magnetic susceptibility, on a single crystal (Joshi et al., arXiv:0801.4518, 2008). The calculation holds the 4f electrons of Dy in the core, and so leaves out their moments.", "The measured Weiss temperature is −45 K, along a, with the field along [100], from the magnetic susceptibility, on a single crystal (Joshi et al., arXiv:0801.4518, 2008). The calculation holds the 4f electrons of Dy in the core, and so leaves out their moments.", "The measured Weiss temperature is −6 K, along c, with the field along [001], from the magnetic susceptibility, on a single crystal (Joshi et al., arXiv:0801.4518, 2008). The calculation holds the 4f electrons of Dy in the core, and so leaves out their moments.", "The measured effective moment of the f ion is 10.53 μB, along a, with the field along a, from the magnetic susceptibility, on a single crystal (Joshi et al., arXiv:0801.4518, 2008).", "The measured effective moment of the f ion is 10.47 μB, along c, from the magnetic susceptibility, on a single crystal (Joshi et al., arXiv:0801.4518, 2008).", "A real order can be non-collinear, or repeat over a longer distance than any of the few arrangements that are calculated."], "notes_on_the_results": {"notes": ["The formation energy is relative to hcp Dy (taken without spin, though weak 5d moments would lower it by about 20 meV per atom), ferromagnetic fcc Co (lower in r²SCAN than its usual form) and α-Ga.", "The relaxed crystal is itself among the listed phases, one from the Materials Project, and the Materials Project or the COD lists a sample in its space group.", "No lower state came from starting with parallel or opposed spins."]}, "run_times": {"relaxation_and_ground_state": ["The learned potential PET-OMat, first guess at the structure, which DFT may not use (11 atoms): 11 s on 4 vCPUs (AMD EPYC).", "Our DFT code, r²SCAN single point, 7 runs (11 atoms): from 10 s (196 k-points, light settings) to 20 s (432 k-points) on 4 vCPUs (AMD EPYC), summing to 1.8 min.", "Our DFT code, r²SCAN single point, 3 runs (22 atoms, spin-polarised, light settings): from 14 s (100 k-points) to 26 s (98 k-points) on 16 vCPUs (AMD EPYC), summing to 62 s.", "Our DFT code, r²SCAN relaxation (11 atoms, 196 k-points, 5 steps): 8 s on 16 vCPUs (AMD EPYC).", "Our DFT code, r²SCAN single point with band energies (11 atoms, 256 k-points, bands at 115 k-points): 11 s on 16 vCPUs (AMD EPYC).", "Together these used 30 vCPU-minutes."]}}